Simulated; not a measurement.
{"what": "the O 1s XPS line, atom by atom", "series": ["the O 1s line in this stack, by the atom's bonds and depth, with typical atoms of the commonest and the most unlike bondings", "the core lines of monoclinic ZrO₂(010) between electrodes, by the electrode", "the O 1s line of O in each bonding at an interface, from that of the monoclinic ZrO₂(010) there, by the stack"], "stack": "monoclinic ZrO₂(010) between TiN(001) electrodes with 5.5 more O per nm²", "model": "The clean cell has 300 atoms and an area of 108 Å², with sides of 10.7 and 10.8 Å. It repeats the electrode and the oxide with no vacuum, so it's a shorted capacitor with two interfaces, whose outer planes of metal are 22.0 Å apart. The electrode is 5 atomic planes of rock-salt TiN(001). It's strained by +3.3% and −2.3% in the plane, to fit the oxide, which has r²SCAN's lattice. The oxide has 6 O atoms beyond its formula for each interface. From interface 1 to 2, its planes of 8 cations have 14, 16, 16, 16, 16, 16, 16 and 14 O atoms before, between and after them. The learned potential PET-MAD annealed its faces from 2200 K, with springs that kept the electrode whole and the layers from mixing. r²SCAN took the lowest of 3 such stacks, tried 14 local disturbances on it (none of the last round lowered it by over 0.06 eV), and relaxed its atoms and period. It is one model, and a real interface has many structures.", "method": "XPS binding energies by ΔSCF in VASP 6.6.1, with plane waves to 420 eV and PAW potentials, in the meta-GGA r²SCAN, the meta-GGA LAK and the GGA PBEsol, each self-consistent. A binding energy is the total energy with one core electron taken from one atom, less the ground state's, with the atoms held. The valence electrons relax about the hole. The hole is spherical and has no spin, and the other core electrons are frozen, so there are no multiplets, spin–orbit splittings, satellites or widths. The structures were relaxed beforehand in our DFT code's r²SCAN. The runs have the one k-point (¼, ¼, 0), 0.2 eV of Gaussian smearing and no spin. The electron goes to the Fermi level, so the cell stays neutral. The hole's periodic images are removed by this study's own model of a Gaussian charge between grounded plates, with the oxide's calculated optical permittivity. The metal's electrons screen the hole, partly on its own atom, whose gain is counted in the bands within about 1 eV of the Fermi level. Holes are made only in the metal and within about 5.5 Å of it, since in so small a cell a further one and its images can pull the oxide's conduction band down to the Fermi level. The PAW files are N, O, Ti_sv and Zr_sv. Where mixing didn't settle, a run went on by direct minimisation, and any error from FEXCP is that first try's.", "known_errors": "Against measurements, this study's HSE06 values (r²SCAN's at metals) were off on average by 0.32 eV (28.4%) in 55 shifts of atoms at interfaces or defects (with the right sign in 50 of the 51 of 0.3 eV or more), 0.33 eV (12.1%) in 16 shifts between layers (with the right sign in 16 of the 16 of 0.3 eV or more) and 0.42 eV (42% of a typical shift of 1 eV) in 38 lines counted from another element's or from a metal's Fermi level. Our marks are 25% with nine right signs in ten for each of the first two groups, and 0.5 eV for the third. By those, the first misses. Without GeO₂'s values, whose miss led us to change Ge's PAW file, the first group was 0.29 eV (26.6%) off, and the first misses. 49 more measured values have no calculated one. A measured peak's assignment to a bonding is itself often inferred, and some were measured on another shell, as Ga's and Ge's 3d. Of the shifts in the first two groups, O's 12 were 0.50 eV (32.1%) off. As a test of the frozen core, HSE06's shifts between gas molecules were set against all-electron ΔSCF in PySCF: O 1s was, on average over 15 shifts, 0.02 eV (1%) off. The oxide's binding energies include this model's interface dipole, and are probably too high: against 18 measurements, such stacks' barriers for electrons in our DFT code's HSE06 were 0.8 eV off on average (25%) with oxidised interfaces and 1.3 eV (42%) with stoichiometric ones, mostly too low. In r²SCAN, in two stacks on Ru, a 4 × 4 mesh of k-points lowered the metal's line by 0.12 to 0.13 eV, which can be most of a metal atom's shift, and six of the oxide's by up to 0.06 eV (6% of a shift of 1 eV). In four stacks, twice the area moved eight of the oxide's lines by −0.07 to +0.12 eV. It raised most those whose hole draws part of an electron into the oxide, as happens where the barrier is low. ", "conventions": "A shift is positive where the binding energy is higher, and counts from a layer's mean line in the clean stack: O 1s from that of the monoclinic ZrO₂(010). A mean line is that of the layer's regular inner atoms, with their mean initial state and the mean screening of up to three of them. In the oxide they are those 3 to 5.5 Å from the metal, which screens them more than it would a thick film, and so unevenly that this zero is uncertain by a few tenths of an eV. A shift's initial-state part is that of the core's Kohn–Sham level in the ground state, and its final-state part is the rest, which comes from how the hole is screened. Each binding energy is calculated as a difference from the same line in a gas, and put on an absolute scale by the measured O 1s at 539.9 eV in H₂O (as given in Huang, J. Chem. Theory Comput., 20, 7990, 2024). A shift uses no measured value. Bader charges are our DFT code's, in r²SCAN, without the hole. Atoms keep their numbers in the clean stack. A depth counts from the plane that divides two layers, which an interface's own atoms can lie on either side of.", "mean_lines": [{"line": "O 1s", "layer": "monoclinic ZrO₂(010)", "inner_atoms": 32, "of_which_a_hole_counts_in_the_mean": 3, "shift_eV": "the zero", "O 1s binding energy from the Fermi level, eV": {"r²SCAN": 530.52, "LAK": 530.48, "PBEsol": 530.59}, "standard_deviation_of_their_initial_state_shifts_in_PBEsol_eV": 0.24, "part of the line that is screening by the other layers, in the continuum model, eV": -0.26}], "atoms_with_a_hole": [{"atom": "O291", "place": "1.8 Å into the monoclinic ZrO₂(010) from the electrode's outer plane at interface 1", "bonds_angstrom": {"Ti118": 1.988, "Ti119": 2.136, "Zr129": 2.169, "Zr136": 2.225}, "bader_charge": -1.26, "O 1s shift, eV": {"r²SCAN": -0.31, "LAK": -0.32, "PBEsol": -0.23}, "parts_of_PBEsol's_shift_eV": {"initial_state": 0.24, "final_state": -0.47}, "O 1s binding energy from the Fermi level, eV": {"r²SCAN": 530.21, "LAK": 530.16, "PBEsol": 530.36}, "its_gain_of_electrons_with_the_hole_in_r²SCAN": 0.0}, {"atom": "O125", "place": "1.9 Å into the monoclinic ZrO₂(010) from the electrode's outer plane at interface 1", "bonds_angstrom": {"Ti111": 1.93, "Zr133": 2.042, "Zr129": 2.17}, "bond_angles_degrees": [104, 124, 127], "bader_charge": -1.26, "O 1s shift, eV": {"r²SCAN": -0.43, "LAK": -0.41, "PBEsol": -0.4}, "parts_of_PBEsol's_shift_eV": {"initial_state": -0.06, "final_state": -0.34}, "O 1s binding energy from the Fermi level, eV": {"r²SCAN": 530.09, "LAK": 530.07, "PBEsol": 530.19}, "its_gain_of_electrons_with_the_hole_in_r²SCAN": 0.0}, {"atom": "O144", "place": "4.4 Å into the monoclinic ZrO₂(010) from the electrode's outer plane at interface 1", "bonds_angstrom": {"Zr154": 2.198, "Zr133": 2.213, "Zr159": 2.222, "Zr132": 2.233}, "bader_charge": -1.35, "O 1s shift, eV": {"r²SCAN": 0.06, "LAK": 0.04, "PBEsol": 0.08}, "parts_of_PBEsol's_shift_eV": {"initial_state": 0.08, "final_state": 0.0}, "O 1s binding energy from the Fermi level, eV": {"r²SCAN": 530.59, "LAK": 530.52, "PBEsol": 530.67}, "its_gain_of_electrons_with_the_hole_in_r²SCAN": 0.0}, {"atom": "O261", "place": "4.5 Å into the monoclinic ZrO₂(010) from the electrode's outer plane at interface 2", "bonds_angstrom": {"Zr249": 2.135, "Zr277": 2.143, "Zr275": 2.196, "Zr255": 2.336}, "bader_charge": -1.36, "O 1s shift, eV": {"r²SCAN": 0.31, "LAK": 0.3, "PBEsol": 0.31}, "parts_of_PBEsol's_shift_eV": {"initial_state": 0.26, "final_state": 0.05}, "O 1s binding energy from the Fermi level, eV": {"r²SCAN": 530.84, "LAK": 530.78, "PBEsol": 530.91}, "its_gain_of_electrons_with_the_hole_in_r²SCAN": 0.0}, {"atom": "O269", "place": "4.2 Å into the monoclinic ZrO₂(010) from the electrode's outer plane at interface 2", "bonds_angstrom": {"Zr254": 2.077, "Zr273": 2.081, "Zr277": 2.161}, "bond_angles_degrees": [104, 107, 147], "bader_charge": -1.31, "O 1s shift, eV": {"r²SCAN": -0.32, "LAK": -0.31, "PBEsol": -0.31}, "parts_of_PBEsol's_shift_eV": {"initial_state": -0.27, "final_state": -0.04}, "O 1s binding energy from the Fermi level, eV": {"r²SCAN": 530.2, "LAK": 530.17, "PBEsol": 530.28}, "its_gain_of_electrons_with_the_hole_in_r²SCAN": 0.0}, {"atom": "O297", "place": "2.0 Å into the monoclinic ZrO₂(010) from the electrode's outer plane at interface 2", "bonds_angstrom": {"Ti18": 1.928, "Ti19": 2.068, "Zr280": 2.133}, "bond_angles_degrees": [94, 104, 124], "bader_charge": -1.22, "O 1s shift, eV": {"r²SCAN": -0.79, "LAK": -0.79, "PBEsol": -0.72}, "parts_of_PBEsol's_shift_eV": {"initial_state": -0.08, "final_state": -0.64}, "O 1s binding energy from the Fermi level, eV": {"r²SCAN": 529.73, "LAK": 529.7, "PBEsol": 529.87}, "its_gain_of_electrons_with_the_hole_in_r²SCAN": 0.0}], "agreement_of_the_functionals_on_those_shifts": {"margin": 0.1, "all methods": {"on_each_atom's_sign": {"agree": 5, "disagree": 0, "too_close_to_tell": 1}, "on_each_pair's_order": {"agree": 12, "disagree": 0, "too_close_to_tell": 3}}, "LAK against r²SCAN": {"on_each_atom's_sign": {"agree": 5, "disagree": 0, "too_close_to_tell": 1}, "on_each_pair's_order": {"agree": 12, "disagree": 0, "too_close_to_tell": 3}, "mean_difference": -0.00167, "mean_absolute_difference_as_percent_of_the_mean_size": 3.2, "mean_absolute_difference_in_changes_between_atoms_as_percent_of_their_mean_size": 3.9}, "PBEsol against r²SCAN": {"on_each_atom's_sign": {"agree": 5, "disagree": 0, "too_close_to_tell": 1}, "on_each_pair's_order": {"agree": 13, "disagree": 0, "too_close_to_tell": 2}, "mean_difference": 0.035, "mean_absolute_difference_as_percent_of_the_mean_size": 9.5, "mean_absolute_difference_in_changes_between_atoms_as_percent_of_their_mean_size": 8.5}}, "PBEsol's initial-state shifts of all the O atoms, with no hole": [{"layer": "monoclinic ZrO₂(010)", "bonded_to": "two Ti and one Zr", "atoms": 3, "mean_eV": -0.1, "range_eV": [-0.11, -0.08]}, {"layer": "monoclinic ZrO₂(010)", "bonded_to": "two Ti and two Zr", "atoms": 2, "mean_eV": 0.14, "range_eV": [0.03, 0.24]}, {"layer": "monoclinic ZrO₂(010)", "bonded_to": "one Ti and one Zr", "atoms": 5, "mean_eV": -0.18, "range_eV": [-0.37, -0.06]}, {"layer": "monoclinic ZrO₂(010)", "bonded_to": "two Zr and one Ti", "atoms": 17, "mean_eV": -0.06, "range_eV": [-0.38, 0.15]}, {"layer": "monoclinic ZrO₂(010)", "bonded_to": "three Zr and one Ti", "atoms": 1, "mean_eV": 0.1}, {"layer": "monoclinic ZrO₂(010)", "bonded_to": "three Zr", "atoms": 47, "mean_eV": -0.21, "range_eV": [-0.43, 0.03]}, {"layer": "monoclinic ZrO₂(010)", "bonded_to": "four Zr", "atoms": 49, "mean_eV": 0.21, "range_eV": [0.02, 0.36]}], "median minutes for one hole on 32 CPUs, with each functional starting from the last one's orbitals": {"PBEsol": 15.9, "r²SCAN": 10.8, "LAK": 11.0}, "run_times": ["single points of the ground state in VASP, in PBEsol, then r²SCAN, then LAK (300 atoms): 2,150 s on 32 vCPUs (AMD EPYC).", "single points with a core hole in VASP, in PBEsol, then r²SCAN, then LAK, 6 runs (300 atoms): 1,714 to 4,654 s each on 32 vCPUs (AMD EPYC, Intel Xeon)."]}